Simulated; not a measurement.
{"formula": "Ba4Nb2O9", "space_group": "P6_3/m", "property": "dielectric response", "method": {"name": "r²SCAN perturbation theory, at 0 K", "program": "dft", "known_error": "In our tests against measurements, in r²SCAN, electronic permittivities under 5, in transition metals' compounds, were typically 10% off (4 crystals), and static ones under 20 were 4% off (85, mostly measured at room temperature)."}, "notes": ["The indices and the reflectance, at normal incidence, hold well below the gap and above the vibrations, and the polarisability is by Clausius and Mossotti's relation. A single permittivity is a mean over directions, and the single index and the reflectance follow from the mean electronic permittivity. The principal indices are listed lowest first, and the birefringence is their spread.", "Tensors have x along a and y in the plane of a and b, and a Born tensor is that of the atom at its site's listed position, with a row for each direction of the field. An element's sites are numbered in the structure's order.", "The listed frequencies are harmonic, at Γ and transverse, with each degenerate set given once. Stability away from Γ wasn't calculated.", "The remaining notes are on the crystal's structure and ground state.", "In a wide-gap oxide of Ti, V, Nb, Ta, Mo or W, the gap in r²SCAN is typically 0 to 15% below the measured edge of absorption, by our tests."], "structure": {"cell": {"a": 6.09, "c": 16.548}, "sites": [["Ba", "2a", 0, 0, 0.25], ["Ba", "2b", 0, 0, 0], ["Ba", "4f", "1/3", "2/3", 0.1352], ["Nb", "4f", "1/3", "2/3", 0.6591], ["O", "6h", 0.4731, 0.0431, 0.25], ["O", "12i", 0.1102, 0.3554, 0.6088]], "relaxed_in": "r²SCAN", "starting_structure": "a calculated one from the Materials Project"}, "values": {"static_permittivity": 18.0, "electronic_permittivity": 3.75, "ionic_permittivity": 14.2, "refractive_index": 1.94, "principal_refractive_indices": [1.863, 1.974, 1.974], "birefringence": 0.111, "reflectance_below_the_gap": 0.102, "electronic_polarisability_Å3_per_formula_unit": 30.4, "static_permittivity_tensor": [[20.5, 0, 0], [0, 20.5, 0], [0, 0, 13.0]], "electronic_permittivity_tensor": [[3.9, 0, 0], [0, 3.9, 0], [0, 0, 3.47]], "born_charges_e": [{"site": "Ba1", "mean": 2.61, "tensor": [[3.03, 0.02, 0], [-0.02, 3.03, 0], [0, 0, 1.76]]}, {"site": "Ba2", "mean": 3.28, "tensor": [[2.76, 0.18, 0], [-0.18, 2.76, 0], [0, 0, 4.32]]}, {"site": "Ba3", "mean": 2.74, "tensor": [[3.11, -0.12, 0], [0.12, 3.11, 0], [0, 0, 1.99]]}, {"site": "Nb", "mean": 5.07, "tensor": [[5.38, 0.05, 0], [-0.05, 5.38, 0], [0, 0, 4.43]]}, {"site": "O1", "mean": -2.43, "tensor": [[-1.78, -0.26, 0], [-0.25, -3.15, 0], [0, 0, -2.35]]}, {"site": "O2", "mean": -2.37, "tensor": [[-1.79, -0.48, -0.14], [-0.46, -3.34, -1.07], [-0.09, -1.1, -1.98]]}], "infrared_active_frequencies_cm-1": [78, 83, 92, 109, 130, 142, 172, 210, 294, 312, 327, 418, 501, 619, 739], "permittivity_that_each_adds": [0.1, 0.86, 0.36, 3.91, 2.56, 1.11, 2.05, 0.01, 0.47, 0.63, 0.8, 0.04, 0.38, 0.9, 0.07], "other_optical_frequencies_cm-1": [41, 48, 50, 55, 81, 86, 102, 103, 105, 119, 124, 126, 130, 131, 161, 167, 176, 177, 181, 219, 246, 252, 274, 276, 295, 296, 307, 332, 356, 371, 372, 419, 431, 432, 515, 515, 588, 616, 628, 631, 780, 786, 793], "highest_polar_longitudinal_frequency_cm-1": 773}, "ground_state": {"method": "r²SCAN", "program": "dft", "energy_above_hull_meV_per_atom": 0, "magnetic_order": "none"}, "notes_on_the_results": {"notes": ["Of the 14.2 that the ions add to the mean permittivity, 3.91 comes from the vibration at 109 cm⁻¹ (kinetic energy 57% Ba and 36% O), 2.56 from that at 130 cm⁻¹ (68% Ba and 28% O) and 2.05 from that at 172 cm⁻¹ (76% O, 14% Ba and 10% Nb). The lowest vibration that adds 0.1 or more is at 83 cm⁻¹ (56% Ba, 29% Nb and 15% O), and adds 0.86. The polar vibrations' mean frequency, weighted by what each adds and taken over inverse squares, is 133 cm⁻¹.", "The lowest optical vibration's kinetic energy is 59% Ba, 21% Nb and 20% O, and the highest one's 95% O.", "The structure's symmetry forbids piezoelectricity."]}, "run_times": {"this_property": ["r²SCAN DFPT Γ-point phonons, permittivity and Born charges with their ground state (30 atoms, 32 k-points): 12 min on 16 vCPUs (AMD EPYC)."]}}